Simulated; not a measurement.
{"fragment": "MoCp(CO)2(NO)", "formula": "MoC7H5NO3", "covered_by": "CO*, 16 in the cell, or 9.1 a nm²", "abbreviations": {"Cp": "cyclopentadienyl, C5H5"}, "face": "Mo(110)", "about": "Part of a network of reactions for the thermal atomic layer deposition of Mo on itself. The slab was cut from the crystal at rev-vdW-DF2's lattice (a = 3.149 Å), and is 6.7 Å thick, with its lowest 50% of atoms held. In rev-vdW-DF2's tests of this slab with Cl, CO and an adatom, a finer k-mesh than the energies' moved an energy of adsorption by up to 0.03 eV (1.5%), a wider cell (where the site was the same) by 0.02 eV (0.8%), and more held layers by 0.02 eV (0.9%), where the percentages are of those energies' mean size. ", "method": "Plane-wave PAW DFT in our DFT code. rev-vdW-DF2 made the structures and vibrations, from starts that learned potentials proposed, and r²SCAN+rVV10, optB88-vdW and RPBE are single points on those structures. optB88-vdW is close kin to rev-vdW-DF2, so their agreement shows little. RPBE has no dispersion, so it binds large fragments too weakly, to the slab and to each other. A star marks what is adsorbed. Energies are electronic, with no zero-point energy unless they say so. PET-MAD ran with D3 dispersion. The slab is Mo100, with its lowest 50 atoms held, in a cell of 1.75 nm² by 25 Å, with a dipole correction. Its k-mesh is 2×2 shifted for structures and 3×3 for energies, which are extrapolated from a Gaussian smearing of 0.2 eV. Each energy had a search for lower electronic states. rev-vdW-DF2's also tested for a magnet, and the other methods have spin only where it found one. In a bond or a structure the slab's atoms are marked (s) and the layer's (l), and z is from the slab's highest atom under the layer alone. Atoms count as bonded within 1.22 times the sum of their covalent radii plus 0.1 Å, and hollows of different stacking aren't told apart. Wavenumbers are with the slab held still, so by the reduced mass the stretch of a bond to one of its atoms is too low, by up to about half where that atom is much the lighter. The layer is held still too, so the stretch of a heavy atom's bond to one of its light atoms can be several times too low. The layer's copies are spectators, and whatever the equation names is added to them. Every structure has that same count, which stay whole on the slab but are arranged anew, and its energy is taken against the layer alone, as its own search arranged it, which needn't be the lowest way. What is added can squeeze the spectators into the rest of a small cell, which can cost more than on a wide face at this coverage. Only a metal atom that is added, bare or in a complex, may bond to spectators, and not if one of its ligands is their like. Any other bond to one counts as another species, and so as another step. Whether such a layer would form, or last at a process's temperature, isn't tested here.", "the_layer_alone_in_rev-vdW-DF2": {"copies_by_their_bonds": {"C to 1 Mo": 5, "C to 3 Mo": 4, "C to 2 Mo": 3, "C to 2 Mo; O to 1 Mo": 2, "C to 3 Mo; O to 1 Mo": 1, "C to 4 Mo; O to 2 Mo": 1}}, "known_errors": ["Against 9 binding energies of H, O and small molecules on Ru, Rh and Ir, derived from measurements, the mean absolute error was 0.33 eV (29% of the mean size) in rev-vdW-DF2, 0.49 (43%) in r²SCAN+rVV10, 0.33 (29%) in optB88-vdW and 0.29 (25%) in RPBE. In rev-vdW-DF2, all of them were too strong. RPBE's error is mostly that of NH₃ and two alkanes, which it binds too weakly or not at all. In rev-vdW-DF2, 7 differences between them of over 0.2 eV (0.61 on average) were 25% off, and 100% had the right sign. So rev-vdW-DF2 missed our pass mark (0.2 eV and 25%, with differences under 50% off and 85% right in sign). Trends between faces are barely tested. No measured case had a halogen, a precursor or a large ligand, or was on Mo or a compound.", "In all 26 whole reactions that were checked against tabulated enthalpies (of metal halides, carbonyls and RuO₄), all four methods put the way from the gaseous precursor to the film too far uphill, by a mean 1.6 to 1.9 eV a molecule (47% to 57% of the mean size). Their spread doesn't show this error, and how it's shared among the steps is unknown.", "That check is of clean faces. Among spectators only two values were checked, water's binding among O on Ru and CO's barrier to burning among O on Rh (with 0.44 of a layer, against the measured 0.5), and the mean absolute error was 0.18 eV (20% of the mean size) in rev-vdW-DF2, 0.33 (37%) in r²SCAN+rVV10, 0.18 (21%) in optB88-vdW and 0.27 (30%) in RPBE. These are too few for a pass.", "A lower arrangement may exist. A fragment that is no step's reactant has seldom had such a start.", "Of 161 random states and tops on covered faces, a search twice as long from another seed found one lower by over 0.1 eV for 29 (18%), by 1.12 eV at most, and only a higher one for 25. It found one for 1 of the 2 that had none.", "In 14 random cases with no spin in the narrower cells, VASP's r²SCAN+rVV10 gave the saddles' heights over their two ends within 0.008 eV of this program's on average (1.0% of their mean size), and 0.04 eV at worst."], "search": "The learned potential PET-MAD relaxed 56 starts, and then 48 changes to the lowest. The starts brought the free molecule down onto the layer or into a hole in it, or took its poses from the clean face, so a lower form may lie behind a barrier. Some were set aside, as it bonded to a spectator (1 start); it broke up (1 start). Another learned potential relaxed the lowest again. DFT relaxed 4 of the proposed structures.", "reaction": "MoCp(CO)2(NO)(g) → MoCp(CO)2(NO)*", "its_energy_eV": {"covered": {"rev-vdW-DF2": -5.01, "r²SCAN+rVV10": -5.61, "optB88-vdW": -4.95, "RPBE": -1.4, "range": "4.21 eV, 99% of their mean size (0.66 eV without RPBE)", "signs": "agree"}, "clean": {"rev-vdW-DF2": -6.14, "r²SCAN+rVV10": -6.77, "optB88-vdW": -5.96, "RPBE": -3.51}}, "rise_from_the_clean_face_eV": {"rev-vdW-DF2": 1.13, "r²SCAN+rVV10": 1.16, "optB88-vdW": 1.01, "RPBE": 2.1, "range": "1.09 eV, 81% of their mean size (0.15 eV without RPBE)", "signs": "agree"}, "in_rev-vdW-DF2": {"bonded": "Mo to 3 Mo; C to 3 Mo (×2); O to 1 Mo; O to 2 Mo (×2); N to 3 Mo", "bonded_on_the_clean_face": "Mo to 3 Mo; C to 3 Mo (×2); O to 2 Mo (×2); O to 1 Mo; N to 3 Mo", "bonds_to_the_slab_Å": {"Mo1–Mo(s)": [2.81, 2.98, 2.98], "C12–Mo(s)": [2.25, 2.37, 2.38], "O13–Mo(s)": [2.1], "C14–Mo(s)": [2.2, 2.28, 2.38], "O15–Mo(s)": [2.12, 2.31], "N16–Mo(s)": [2.1, 2.25, 2.28], "O17–Mo(s)": [2.09, 2.23]}, "own_bonds_Å": {"Mo1–C2": 2.35, "Mo1–C4": 2.34, "C2–C4": 1.43, "Mo1–C6": 2.35, "C4–C6": 1.43, "Mo1–C8": 2.36, "C6–C8": 1.43, "Mo1–C10": 2.35, "C2–C10": 1.43, "C8–C10": 1.42, "Mo1–C12": 2.0, "C12–O13": 1.28, "Mo1–C14": 1.98, "C14–O15": 1.33, "Mo1–N16": 1.99, "N16–O17": 1.44}, "bader_charge_e": -2.33, "bader_charges_e": {"Mo1": 1.46, "C2": -0.13, "C4": -0.12, "C6": -0.12, "C8": -0.11, "C10": -0.12, "C12": -0.01, "O13": -1.07, "C14": -0.19, "O15": -1.07, "N16": -0.78, "O17": -0.66}, "work_function_eV": {"the_layer_alone": 6.41, "with_it": 5.81}, "wavenumbers_cm-1": "46 91 106 143 150 159 215 240 276 308 315 320 334 350 368 378 402 420 453 474 494 535 546 591 595 620 782 825 826 836 859 863 928 937 1005 1007 1055 1058 1114 1161 1250 1340 1348 1354 1416 1419 3142 3144 3156 3167 3170", "to_the_nearest_spectators_Å": ["H3–O(l) 2.34", "H9–O(l) 2.43", "O15–C(l) 2.67"], "structure_Å": "Mo1 0.00 0.00 2.27; C2 -0.20 -1.01 4.38; H3 -0.35 -2.08 4.45; C4 1.06 -0.34 4.33; H5 2.04 -0.82 4.37; C6 0.81 1.06 4.20; H7 1.56 1.84 4.13; C8 -0.60 1.25 4.17; H9 -1.11 2.21 4.05; C10 -1.23 -0.02 4.27; H11 -2.30 -0.22 4.23; C12 1.52 -1.07 1.53; O13 2.50 -1.77 1.95; C14 0.11 1.73 1.31; O15 -0.25 2.99 1.54; N16 -1.53 -0.73 1.22; O17 -2.95 -0.74 1.47; Mo(s) -0.06 -1.89 -0.04; Mo(s) -1.03 0.68 -0.26; Mo(s) 1.74 0.67 -0.07; Mo(s) 2.75 -1.96 -0.12; Mo(s) 0.87 3.22 -0.24; Mo(s) -1.81 3.26 -0.13; Mo(s) -2.81 -1.91 -0.26; Mo(s) -3.74 0.60 -0.12; O(l) 0.05 -3.71 2.81; O(l) -3.04 2.13 2.59; C(l) -0.83 5.59 1.68"}, "doubts": ["Some of these results are doubtful; see the notes after them."], "notes_on_the_results": {"doubts": ["In rev-vdW-DF2 1 of 4 starts of MoCp(CO)2(NO)* didn't stay as they were. The lowest of those became MoCpN(CO)2* + O*, 2.88 eV below the given state, which may be short-lived.", "In rev-vdW-DF2 2 of 4 starts of MoCp(CO)2(NO)* on the clean face didn't stay as they were. The lowest of those became MoCpN(CO)2* + O*, 3.82 eV below the given state, which may be short-lived.", "On PET-MAD 39 of 112 starts of MoCp(CO)2(NO)* on the clean face broke up, so it may split as it lands. Its state is only the lowest that stayed whole."]}, "run_times": ["a search for a fragment's layers with the learned potential PET-MAD (166 atoms): 9,360 s on 16 vCPUs (AMD EPYC).", "anneals by molecular dynamics, and relaxations with a learned potential, and not DFT (132 atoms): 78 s on one shared H100.", "relaxations with a learned potential, and not DFT, 2 runs (132 to 149 atoms): 2 to 4 s each on one shared H100.", "rev-vdW-DF2 relaxation of a slab in our DFT code, 8 runs (132 to 149 atoms): 332 to 1,138 s each on 16 vCPUs (AMD EPYC, Intel Xeon).", "rev-vdW-DF2 single point on a slab in our DFT code, with a search for lower electronic states, 4 runs (132 atoms): 94 to 720 s each on 16 vCPUs (AMD EPYC, Intel Xeon).", "a search for a fragment's poses with the learned potential PET-MAD (117 atoms): 1,291 s on 16 vCPUs (AMD EPYC).", "a search for a fragment's poses among spectators with the learned potential PET-MAD (149 atoms): 2,604 s on 16 vCPUs (Intel Xeon).", "r²SCAN+rVV10 single point on a slab in our DFT code, with a search for lower electronic states, 4 runs (132 to 149 atoms): 353 to 477 s each on 16 vCPUs (AMD EPYC).", "optB88-vdW single point on a slab in our DFT code, with a search for lower electronic states, 4 runs (132 to 149 atoms): 175 to 546 s each on 16 vCPUs (Intel Xeon).", "RPBE single point on a slab in our DFT code, with a search for lower electronic states, 4 runs (132 to 149 atoms): 113 to 350 s each on 16 vCPUs (AMD EPYC, Intel Xeon).", "a run of our DFT code that needed more memory, 3 runs (132 to 149 atoms): 203 to 696 s each on 16 vCPUs (AMD EPYC, Intel Xeon).", "rev-vdW-DF2 single point on a slab in our DFT code, with a search for lower electronic states, 3 runs (132 to 149 atoms): 260 to 1,333 s each on 32 vCPUs (AMD EPYC, Intel Xeon).", "rev-vdW-DF2 force constants of an adsorbate by finite differences in our DFT code, 3 runs (149 atoms): 1,088 to 3,137 s each on 16 vCPUs (AMD EPYC, Intel Xeon).", "rev-vdW-DF2 relaxation with a molecule's height held in our DFT code, with the learned potential PET-MAD choosing the steps (149 atoms): 1,520 s on 16 vCPUs (Intel Xeon)."]}